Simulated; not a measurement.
{"material": "amorphous Sb₅₀Ge₆Te₂₈S₁₆", "family": "selector and phase-change alloys", "design": {"base": "Sb", "second": "Ge", "second_percent": 6, "third": "S", "third_percent": 16, "fourth": "Te", "fourth_percent": 28}, "nominal_atomic_percent": {"Ge": 6.0, "S": 16.0, "Sb": 50.0, "Te": 28.0}, "method": "One cell of this glass, which learned potentials quenched from the melt and DFT then relaxed. One cell's values scatter about the glass's. The melts were cooled under a load, which was chosen to bring six trial glasses near their measured densities. So fast a quench leaves more disorder than a real glass has, and the composition may really crystallise or unmix. VASP then calculated the cells in r²SCAN+rVV10 at one k-point, without spin. A cell counts as relaxed if no force is over 0.15 eV/Å. A learned potential proposes how the ions follow a strain or a field, and directions in which it slides are pinned. That can leave one cell's modulus a fifth too high. The moduli are Voigt's averages, an upper bound. Neighbours are counted within 0.4 Å of the sum of their covalent radii but not across four-membered rings, and their means are over the atoms. The mean bond length averages each kind of bond's median. The formation energy is from the elements' crystals and molecules, whose runs had their own cutoff and k-meshes, with no correction. The electrons' responses are plain r²SCAN's. The spectrum is of independent electrons on a finer mesh, with the empty bands raised by HSE06's shift. Tauc's line is fitted where α is 100,000 to 400,000 per cm. The index is at 1550 nm, from that spectrum alone. The index leaves out the defects' absorption, below the Tauc gap or under 0.25 eV in r²SCAN. A nearly gapless cell's index can be a fifth from the others'.", "check_against_measurements": {"summary": "Against measurements on chalcogenide films and glasses, this method's mean error, and its root-mean-square error in a change, were: density 3% low and 4% (32 cases, and 1 with no value); Young's modulus 14% low and 20% (32 cases); index 7% high and 11% (18 cases); dielectric constant κ 4% high and 24% (8 cases, and 2 with no value); Tauc gap 22% low and 29% (27 cases). Over amorphous materials of all sorts, they were 1% high and 2% for 50 bond lengths, and 1% high and 13% for 53 coordination numbers. Between like materials the Tauc gap did no better than predicting no change. There were too few cases to judge dielectric constant κ. No formation energy or thermal conductivity was compared.", "properties": {"density": {"bar": "met", "least_change_taken_as_resolved": "10%"}, "Young's modulus": {"bar": "missed, with an error in a change of 20%, against a bar of 13% and 44% for predicting no change", "least_change_taken_as_resolved": "22%"}, "refractive index": {"bar": "missed, with an error in a change of 11%, against a bar of 3.5% and 22% for predicting no change", "least_change_taken_as_resolved": "13%"}, "mean bond length": {"bar": "missed, with an error in a change of 2.7% among films, against a bar of 2% and 22% for predicting no change", "least_change_taken_as_resolved": "4%"}, "mean coordination number": {"bar": "missed, with an error in a change of 13% (15% among films), against a bar of 10% and 69% for predicting no change", "least_change_taken_as_resolved": "17%"}}, "failed": {"Tauc gap, between like materials": "an error in a change of 29%, against a bar of 9% and 24% for predicting no change"}}, "atoms_in_the_cell": {"Ge": 6, "S": 16, "Sb": 50, "Te": 28}, "density_g_per_cm3": 5.574, "youngs_modulus_gpa": 27.096, "mean_coordination": 2.88, "mean_bond_length_angstrom": 2.8, "formation_energy_ev_per_atom": -0.007, "refractive_index": 5.246, "tauc_gap_ev": 0.529, "bulk_modulus_gpa": 18.796, "shear_modulus_gpa": 10.754, "hse06_gap_between_levels_at_gamma_ev": 0.791, "failures": ["It gave no response to a field. The electrons didn't reach self-consistency."], "structure_from_the_learned_potential": {"cubic_cell_side_angstrom": 14.499, "positions_angstrom": {"Ge": [[8.876, 1.967, 7.84], [10.224, 13.126, 9.586], [4.207, 5.031, 5.441], [10.209, 1.494, 11.175], [0.65, 3.978, 4.68], [2.609, 12.645, 10.648]], "S": [[2.244, 6.098, 5.939], [13.43, 5.623, 4.449], [2.462, 5.325, 2.363], [0.382, 2.343, 10.188], [0.436, 13.716, 12.314], [8.61, 4.453, 1.804], [14.413, 2.603, 2.723], [8.4, 1.162, 3.029], [4.232, 11.545, 9.135], [9.945, 12.533, 3.329], [8.592, 0.298, 10.056], [4.068, 9.353, 5.597], [10.985, 3.015, 9.696], [7.57, 7.325, 10.033], [13.962, 5.05, 8.32], [11.833, 14.442, 10.861]], "Sb": [[12.521, 13.737, 13.332], [2.027, 8.554, 3.951], [5.487, 10.824, 13.945], [7.979, 13.989, 4.812], [13.579, 11.732, 9.912], [9.109, 4.89, 9.858], [0.794, 10.48, 13.334], [6.749, 3.302, 10.247], [2.946, 7.028, 8.154], [4.606, 5.621, 1.056], [2.333, 11.103, 6.888], [5.569, 5.896, 11.203], [11.902, 4.652, 2.802], [6.086, 10.207, 10.132], [3.404, 4.367, 9.128], [13.449, 4.219, 10.871], [9.282, 9.859, 5.347], [7.506, 9.241, 3.185], [1.22, 1.564, 12.381], [0.356, 7.6, 9.283], [7.211, 5.87, 13.584], [10.849, 0.05, 2.185], [5.602, 11.063, 4.637], [5.73, 3.002, 1.424], [9.621, 2.401, 13.646], [11.716, 6.115, 7.809], [5.097, 0.203, 13.252], [10.663, 7.589, 0.149], [9.966, 9.369, 9.205], [2.461, 2.17, 7.444], [6.442, 7.633, 7.858], [3.77, 12.05, 2.627], [5.605, 13.66, 8.276], [13.308, 8.21, 6.531], [11.624, 10.18, 1.092], [0.889, 0.317, 2.948], [6.757, 2.674, 13.178], [1.903, 8.024, 14.285], [9.812, 5.155, 12.636], [5.822, 4.728, 7.555], [1.256, 3.861, 0.81], [13.344, 5.506, 0.403], [14.041, 2.482, 6.745], [8.879, 11.14, 1.389], [12.222, 10.855, 12.824], [11.625, 1.905, 4.872], [7.577, 3.506, 3.846], [1.334, 10.076, 10.579], [9.693, 11.156, 11.455], [9.824, 6.667, 2.792]], "Te": [[0.927, 13.339, 8.475], [14.093, 14.396, 5.403], [0.761, 11.05, 4.47], [7.697, 11.867, 7.665], [6.523, 1.452, 6.492], [4.359, 8.803, 11.973], [3.07, 12.309, 13.716], [3.515, 4.443, 12.988], [3.716, 0.838, 10.828], [10.322, 14.436, 6.514], [8.19, 8.636, 13.627], [9.507, 13.74, 14.202], [3.421, 2.609, 4.786], [12.975, 2.723, 13.524], [3.768, 13.429, 6.061], [3.818, 9.26, 1.76], [6.774, 12.444, 11.948], [8.872, 7.246, 6.384], [11.673, 7.509, 10.378], [13.443, 13.018, 1.719], [14.303, 8.114, 1.695], [3.492, 1.365, 0.968], [11.648, 8.856, 4.099], [5.787, 6.306, 3.837], [9.762, 3.928, 5.755], [1.19, 6.107, 11.669], [12.185, 10.64, 7.617], [6.207, 13.005, 1.556]]}}, "structure_relaxed_by_dft": {"cubic_cell_side_angstrom": 14.676, "positions_angstrom": {"Ge": [[8.867, 2.258, 7.678], [10.358, 13.368, 9.676], [4.024, 5.388, 5.603], [10.378, 1.515, 11.359], [0.173, 3.379, 4.821], [2.763, 12.959, 10.722]], "S": [[2.19, 6.699, 6.141], [14.0, 5.418, 4.348], [2.408, 5.159, 2.375], [0.317, 2.441, 10.374], [0.424, 13.751, 12.124], [8.989, 4.549, 1.761], [14.434, 2.142, 2.921], [8.791, 1.346, 2.952], [4.48, 11.98, 9.186], [10.081, 12.539, 3.385], [8.771, 0.429, 10.205], [4.608, 9.519, 5.657], [11.225, 2.988, 9.842], [7.384, 7.081, 10.291], [13.808, 4.951, 8.503], [11.98, 14.589, 11.119]], "Sb": [[12.724, 13.762, 13.449], [2.882, 8.541, 4.006], [5.618, 10.953, 13.888], [8.014, 14.361, 4.596], [13.886, 12.174, 9.948], [8.72, 4.804, 9.968], [0.833, 10.504, 13.386], [6.388, 3.284, 10.867], [2.76, 7.448, 8.466], [4.454, 5.617, 1.063], [2.67, 11.286, 6.891], [5.485, 6.01, 11.665], [12.325, 4.699, 2.628], [6.487, 10.895, 10.16], [3.239, 4.697, 9.316], [13.24, 4.085, 10.986], [9.441, 9.809, 5.46], [7.811, 9.242, 3.17], [1.119, 1.436, 12.474], [0.143, 7.979, 9.626], [7.27, 5.977, 13.961], [11.378, 14.355, 2.267], [6.08, 11.215, 4.523], [5.672, 2.971, 1.337], [10.01, 2.595, 13.812], [11.777, 6.255, 7.991], [4.906, 0.06, 13.588], [10.81, 7.554, 0.184], [10.248, 9.631, 9.224], [2.461, 2.325, 7.804], [6.275, 7.799, 8.112], [4.076, 12.116, 2.597], [5.61, 14.161, 8.17], [13.587, 8.311, 6.82], [11.8, 10.121, 1.051], [0.813, 14.606, 3.445], [6.955, 2.213, 13.506], [2.221, 8.103, 14.11], [9.768, 5.271, 12.614], [5.599, 4.946, 7.682], [1.169, 3.805, 0.726], [13.637, 5.819, 0.261], [13.802, 2.107, 6.999], [9.082, 11.194, 1.417], [12.324, 10.832, 12.884], [11.653, 1.946, 4.908], [7.857, 3.549, 3.687], [1.383, 10.385, 10.547], [9.818, 11.288, 11.494], [10.189, 6.639, 2.93]], "Te": [[1.221, 13.506, 8.383], [13.725, 14.212, 5.6], [1.11, 10.821, 4.536], [7.813, 12.393, 7.81], [6.567, 1.686, 6.244], [4.594, 9.157, 11.855], [3.037, 12.348, 13.977], [2.989, 4.359, 13.256], [3.656, 0.978, 11.032], [10.2, 0.064, 6.544], [8.236, 8.643, 13.912], [9.964, 13.977, 14.516], [2.889, 3.003, 5.111], [12.992, 2.576, 13.691], [3.955, 13.665, 5.886], [4.243, 9.417, 1.556], [6.917, 12.946, 12.162], [8.538, 7.282, 6.499], [11.594, 7.583, 10.549], [13.889, 12.921, 1.77], [0.144, 8.101, 1.485], [3.366, 1.407, 1.181], [11.861, 8.828, 4.343], [5.55, 6.415, 3.769], [9.916, 4.115, 5.731], [1.187, 6.377, 11.882], [12.516, 10.796, 7.737], [6.385, 13.273, 1.494]]}}, "run_times": ["melt and quench on a learned NEP in LAMMPS, and an anneal on PET-MAD-S 1.6, 6 runs (100 atoms): 1,234 to 1,590 s each on 4 vCPUs (AMD EPYC).", "r²SCAN+rVV10 relaxation in VASP, 6 runs (100 atoms): 895 to 1,556 s each on 16 vCPUs (AMD EPYC, Intel Xeon).", "r²SCAN response to a field in VASP, 3 runs (100 atoms): 2,822 to 8,362 s each on 16 vCPUs (AMD EPYC, Intel Xeon).", "r²SCAN+rVV10 force constants in VASP, 3 runs (100 atoms): 929 to 1,423 s each on 16 vCPUs (AMD EPYC, Intel Xeon).", "r²SCAN+rVV10 elastic constants in VASP, 6 runs (100 atoms): 1,201 to 1,888 s each on 16 vCPUs (AMD EPYC, Intel Xeon).", "HSE06 levels in VASP, 4 runs (100 atoms): 171 to 256 s each on 16 vCPUs (AMD EPYC, Intel Xeon).", "r²SCAN optical spectrum in VASP, 4 runs (100 atoms): 407 to 1,268 s each on 16 vCPUs (AMD EPYC, Intel Xeon).", "r²SCAN response to a field in VASP, with no result: 18,796 s on 16 vCPUs (AMD EPYC)."]}